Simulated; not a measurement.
{"formula": "Mg5Te4S", "space_group": "I-4m2", "property": "electronic permittivity and Born charges", "method": {"name": "HSE06 perturbation theory, with the ions held, on the structure from r²SCAN+rVV10", "program": "dft", "known_error": "In our tests of HSE06 on 19 crystals without moments, the electronic permittivity was typically 2% from the measured one, and at worst 35% too low."}, "notes": ["Those differ slightly, which adds to the error of any difference between the runs, and can by itself fail a check.", "The indices and the reflectance, at normal incidence, hold well below the gap and above the vibrations, and the polarisability is by Clausius and Mossotti's relation. A single permittivity is a mean over directions, and the single index and the reflectance follow from the mean electronic permittivity. The principal indices are listed lowest first, and the birefringence is their spread.", "Tensors have x along a and y in the plane of a and b, and a Born tensor is that of the atom at its site's listed position, with a row for each direction of the field. An element's sites are numbered in the structure's order.", "The structure's stability wasn't tested in HSE06.", "The values leave out spin–orbit coupling.", "The remaining notes are on the crystal's structure and ground state.", "The gap in r²SCAN+rVV10 is typically 20 to 30% too narrow, by our tests.", "With spin–orbit coupling a gap in r²SCAN+rVV10 is usually too narrow, so it needn't be nearer the real one than the gap without."], "caution": "Some of these results are doubtful; see the notes after them.", "values": {"electronic_permittivity": 4.83, "refractive_index": 2.2, "principal_refractive_indices": [2.192, 2.192, 2.205], "birefringence": 0.013, "reflectance_below_the_gap": 0.14, "electronic_polarisability_Å3_per_formula_unit": 41.3, "electronic_permittivity_tensor": [[4.81, 0, 0], [0, 4.81, 0], [0, 0, 4.86]], "born_charges_e": [{"site": "Mg1", "mean": 1.89, "tensor": [[1.88, 0, 0], [0, 1.88, 0], [0, 0, 1.92]]}, {"site": "Mg2", "mean": 2.02, "tensor": [[2.03, 0, 0], [0, 2.02, 0], [0, 0, 2.0]]}, {"site": "Mg3", "mean": 1.89, "tensor": [[1.86, 0, 0], [0, 1.9, 0], [0, 0, 1.92]]}, {"site": "Te1", "mean": -1.89, "tensor": [[-1.87, 0, 0], [0, -1.88, 0], [0, 0, -1.91]]}, {"site": "Te2", "mean": -1.85, "tensor": [[-1.78, 0, 0], [0, -1.79, 0], [0, 0, -1.97]]}, {"site": "S", "mean": -2.24, "tensor": [[-2.36, 0, 0], [0, -2.36, 0], [0, 0, -1.99]]}]}, "structure": {"cell": {"a": 4.467, "c": 30.93}, "sites": [["Mg", "2a", 0, 0, 0], ["Mg", "4e", 0, 0, 0.2126], ["Mg", "4e", 0, 0, 0.3932], ["Te", "4f", 0, 0.5, 0.0534], ["Te", "4f", 0, 0.5, 0.6599], ["S", "2c", 0, 0.5, 0.25]], "relaxed_in": "r²SCAN+rVV10", "starting_structure": "a calculated one, made by putting other elements into a structure from the Materials Project or the Crystallography Open Database and relaxing it with the learned potential PET-OMat"}, "ground_state": {"method": "r²SCAN+rVV10", "program": "dft", "energy_above_hull_meV_per_atom": 38, "magnetic_order": "none"}, "notes_on_the_results": {"notes": ["The field's k-mesh was a little too coarse. So HSE06's response is corrected by two thirds of the change that r²SCAN shows from that mesh to a converged one, since HSE06's electronic permittivity changed by about that share in our tests. Uncorrected, the mean electronic permittivity is 4.76."]}, "run_times": {"this_property": ["HSE06 single point (10 atoms, 25 k-points): 17 s on 16 vCPUs (AMD EPYC).", "HSE06 DFPT permittivity and Born charges with their ground state (10 atoms, 25 k-points): 8.5 min on 32 vCPUs (AMD EPYC).", "r²SCAN DFPT permittivity and Born charges with their ground state (10 atoms, 25 k-points): 1.7 min on 4 vCPUs (AMD EPYC).", "r²SCAN DFPT permittivity and Born charges with their ground state (10 atoms, 49 k-points, further k-points of its own for the field's response): 19 s on 16 vCPUs (AMD EPYC).", "Together these used 4.8 vCPU-hours."]}}